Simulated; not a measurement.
{"formula": "MgAl2SiN4", "space_group": "I-42m", "property": "electric field gradients and quadrupole couplings", "method": {"name": "r²SCAN", "program": "dft", "known_error": "In our tests on 74 crystals, 83 quadrupole couplings of various elements lay typically 10% from the measured ones, and within 25% four times in five, though small ones can be far off."}, "notes": ["The gradients are for atoms at rest. Vzz is the tensor's principal value of largest size. A coupling is the size of eQVzz/h, for the isotope's tabulated quadrupole moment Q (Stone, IAEA, INDC(NDS)-0833, 2021).", "The remaining notes are on the crystal's structure and ground state.", "The gap in r²SCAN is typically 20 to 30% too narrow, by our tests."], "values": {"sites": {"Mg": {"Vzz_1e21_V_per_m2": 1.38, "asymmetry": 0.0, "isotope": "25Mg", "quadrupole_coupling_size_MHz": 6.64, "highest_NQR_line_MHz": 1.99}, "Al": {"Vzz_1e21_V_per_m2": 0.73, "asymmetry": 0.0, "Vzz_axis": "along c", "isotope": "27Al", "quadrupole_coupling_size_MHz": 2.58, "highest_NQR_line_MHz": 0.775}, "Si": {"Vzz_1e21_V_per_m2": -1.18, "asymmetry": 0.0}, "N": {"Vzz_1e21_V_per_m2": -2.07, "asymmetry": 0.55, "isotope": "14N", "quadrupole_coupling_size_MHz": 1.03, "highest_NQR_line_MHz": 0.909}}}, "structure": {"cell": {"a": 4.466, "c": 8.417}, "sites": [["Mg", "2a", 0, 0, 0], ["Al", "4d", 0, 0.5, 0.25], ["Si", "2b", 0, 0, 0.5], ["N", "8i", 0.2211, 0.2211, 0.3737]], "relaxed_in": "r²SCAN", "starting_structure": "a calculated one from the Alexandria database"}, "ground_state": {"method": "r²SCAN", "program": "dft", "energy_above_hull_meV_per_atom": 43, "magnetic_order": "none"}, "notes_on_the_results": {"notes": ["By Löwdin's projections, Al's p orbital along the axis of Vzz holds 0.47 electrons, and the two across it 0.47 each on average. These counts move charge from anions to cations, so they compare only between sites with like neighbours, and to about 0.03 electron. In our tests an imbalance of under 0.2 electron followed the gradient poorly."]}, "run_times": {"this_property": ["r²SCAN single point with electric field gradients (8 atoms, 432 k-points): 5 s on 4 vCPUs (AMD EPYC).", "r²SCAN single point (8 atoms, 432 k-points): 7 s on 4 vCPUs (AMD EPYC).", "Together these used 48 vCPU-seconds."]}}